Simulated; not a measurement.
{"formula": "Y2Ga9Sn", "space_group": "P4/mmm", "property": "Bader charges", "method": {"name": "r²SCAN, with Bader's analysis of the density", "program": "our DFT code", "known_error": "In our tests on over 100 crystals, our DFT code's and VASP's mean charges of an element differed by 0.01 e in the median, and by about 0.3 e at most, in perchlorates, where our DFT code's match a calculation with all the electrons."}, "notes": ["Sites are numbered by element in the order of the structure's list, and are given only where an element's atoms differ by 0.05 e or more.", "A Bader charge is not an oxidation state: in a salt it's usually smaller, and in an alloy it also counts how the atoms share the space.", "Our own script averages the atoms' charges, and gives any maximum of the density on a bond between two like atoms of a non-metal or metalloid to those atoms.", "Electrons between the atoms, as in an electride, count as an atom's unless the density has a maximum there.", "The values leave out spin–orbit coupling.", "The remaining notes are on the crystal's structure and ground state.", "r²SCAN puts grey tin, the reference for Sn, about 0.1 eV per atom too far below white tin, the metal (against the real difference in Mehl et al., arXiv:2010.07168). So a metal's formation energy can be about 0.1 eV too high for each Sn atom, as our fit to measured intermetallics also finds, with a wide scatter. That changes its energy above the hull only where elemental Sn is a competing phase."], "values": {"mean_charges_e": {"Y": 1.5, "Ga": -0.35, "Sn": 0.11}, "charges_of_unlike_sites_e": {"Ga1": -0.05, "Ga2": -0.52, "Ga3": -0.51, "Ga4": -0.25}, "mean_basin_volumes_Å3": {"Y": 15.4, "Ga": 20.3, "Sn": 22.8}}, "structure": {"cell": {"a": 4.257, "c": 13.03}, "sites": [["Y", "2g", 0, 0, 0.3387], ["Ga", "1c", 0.5, 0.5, 0], ["Ga", "2e", 0, 0.5, 0.5], ["Ga", "2h", 0.5, 0.5, 0.3413], ["Ga", "4i", 0, 0.5, 0.1697], ["Sn", "1a", 0, 0, 0]], "relaxed_in": "r²SCAN", "starting_structure": "a calculated one from the Alexandria database"}, "ground_state": {"method": "r²SCAN", "program": "our DFT code", "energy_above_hull_meV_per_atom": 150, "magnetic_order": "none"}, "run_times": {"this_property": ["Our DFT code, r²SCAN single point with Bader charges (12 atoms, 384 k-points): 48 s on 4 vCPUs (Intel Xeon)."]}}